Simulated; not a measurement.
{"formula": "C10H16MnO9S", "space_group": "P2_1", "property": "effective masses", "method": {"name": "r²SCAN+rVV10 without spin–orbit coupling or phonons, as the bare bands' conductivity masses, averaged over each edge's carriers at 300 K", "program": "The DFT code and BoltzTraP2 26.3.1"}, "notes": ["A carrier's mass is the harmonic mean over directions.", "The distance to the next band is the least at one k-point, among the states within 0.1 eV of the edge.", "The moments are held in their order, which a real crystal may have lost at 300 K. Another order, even of nearly the same energy, can halve or double a heavy mass.", "Values are capped at 50 mₑ. A heavier mass is only rough, and the interpolation's noise can make it far too light.", "Coordinates of k are in the reciprocal axes of the conventional cell.", "The remaining notes are on the crystal's structure and ground state.", "Without a U, the gap in r²SCAN+rVV10 of a compound with moments on an open d shell can be several times too narrow.", "r²SCAN+rVV10 can choose the wrong magnetic order, or give one to a crystal that really has none."], "caution": "Some of these results are doubtful; see the notes after them.", "structure": {"cell": {"a": 5.008, "b": 11.23, "c": 11.917, "beta": 95.19}, "sites": [["Mn", "2a", 0.0706, 0.0018, 0.4079], ["H", "2a", 0.0543, 0.3087, 0.8605], ["H", "2a", 0.0779, 0.445, 0.3844], ["H", "2a", 0.1469, 0.5835, 0.404], ["H", "2a", 0.1424, 0.4371, 0.1106], ["H", "2a", 0.2447, 0.8568, 0.9982], ["H", "2a", 0.2518, 0.2152, 0.4132], ["H", "2a", 0.295, 0.8787, 0.8137], ["H", "2a", 0.3683, 0.0382, 0.2277], ["H", "2a", 0.3635, 0.8206, 0.4719], ["H", "2a", 0.4174, 0.2195, 0.7979], ["H", "2a", 0.4117, 0.1258, 0.6779], ["H", "2a", 0.4297, 0.4868, 0.959], ["H", "2a", 0.4833, 0.9243, 0.2897], ["H", "2a", 0.5154, 0.8411, 0.7134], ["H", "2a", 0.5134, 0.1389, 0.4193], ["H", "2a", 0.4583, 0.4296, 0.4783], ["C", "2a", 0.0212, 0.6183, 0.1344], ["C", "2a", 0.0493, 0.7366, 0.1018], ["C", "2a", 0.1067, 0.2588, 0.6648], ["C", "2a", 0.1561, 0.7406, 0.6985], ["C", "2a", 0.1624, 0.5288, 0.0838], ["C", "2a", 0.221, 0.7642, 0.0205], ["C", "2a", 0.2866, 0.1718, 0.7346], ["C", "2a", 0.326, 0.5571, 0.9999], ["C", "2a", 0.3583, 0.6755, 0.9677], ["C", "2a", 0.3776, 0.8039, 0.7702], ["O", "2a", 0.0545, 0.2986, 0.3274], ["O", "2a", 0.1185, 0.7244, 0.3762], ["O", "2a", 0.1373, 0.082, 0.7851], ["O", "2a", 0.1536, 0.5032, 0.44], ["O", "2a", 0.2003, 0.3627, 0.6528], ["O", "2a", 0.1968, 0.635, 0.6658], ["O", "2a", 0.3149, 0.9656, 0.2656], ["O", "2a", 0.3496, 0.1504, 0.4568], ["O", "2a", 0.3601, 0.8959, 0.5123], ["S", "2a", 0.4149, 0.2122, 0.1328]], "relaxed_in": "r²SCAN+rVV10", "starting_structure": "a measured one from the Crystallography Open Database"}, "values": {"electron_mass_mₑ": 5.8, "electron_masses_by_direction_mₑ": {"along a": 3.4, "along b": 4.6, "normal to the ab plane": "over 50"}, "electron_density_of_states_mass_mₑ": 5.7, "effective_density_of_conduction_states_at_300_K_per_cm3": 3.4e+20, "conduction_bottom_at": "zone-boundary point k = (0.5, 0, 0)", "distance_to_the_next_conduction_band_of_its_spin_eV": 0.0, "hole_mass_mₑ": "over 50", "hole_masses_by_direction_mₑ": {"along a": "over 50", "along b": "over 50", "normal to the ab plane": "over 50"}, "hole_density_of_states_mass_mₑ": 17, "effective_density_of_valence_states_at_300_K_per_cm3": 1.8e+21, "valence_top_at": "zone-boundary point k = (0, 0.5, 0.5)", "distance_to_the_next_valence_band_of_its_spin_eV": 0.13}, "ground_state": {"method": "r²SCAN+rVV10", "program": "dft", "energy_above_hull_meV_per_atom": 142, "magnetic_order": "antiferromagnetic", "kind_of_order_is_decided_in_this_method": false}, "notes_on_the_results": {"notes": ["Electrons, whose edge lies at the zone-boundary point k = (0.5, 0, 0): 3.36 mₑ along a, 4.64 along b and 340 normal to the ab plane, with a harmonic mean of 5.81. Their density-of-states mass, with all bands and valleys, is 5.74 mₑ. At the edge's own wavevector, the next band of its spin lies 0.14 eV higher. Among the states within 0.1 eV of the edge, that vertical distance falls to zero.", "Holes, whose edge lies at the zone-boundary point k = (0, 0.5, 0.5): 100 mₑ along a, 260 along b and 850 normal to the ab plane, with a harmonic mean of 200. Their density-of-states mass, with all bands and valleys, is 17.2 mₑ. At the edge's own wavevector, the next band of its spin lies 0.15 eV lower. Among the states within 0.1 eV of the edge, that vertical distance falls to about 0.13 eV.", "HSE06 puts the valence top at zone-boundary point k = (0.5, 0, 0), so the holes' masses may differ from these.", "The remaining notes are on the crystal's structure and ground state.", "Its volume ends 6% smaller than in the measured structure from which it began. The calculation leaves out thermal and zero-point expansion.", "The magnetic order is undecided, since the lowest states are too close to rank with confidence.", "The gap depends on the order: in r²SCAN+rVV10 and on the same k-points, another state, with a net moment of 5.0 μB per formula unit, has a gap that is 0.06 eV narrower."], "on_the_method": {"known_error": "We have no test on magnets or on bands as narrow as its electrons' and holes', whose masses depend strongly on the functional, and whose real carriers often hop as small polarons."}}, "run_times": {"this_property": ["r²SCAN+rVV10 single point with band energies, 6 runs (74 atoms, 72 k-points, spin-polarised): from 1.7 min (bands at 1 k-point) to 10 min (bands at 320 k-points) on 16 vCPUs, summing to 33 min.", "BoltzTraP2, band interpolation and Boltzmann transport (74 atoms, 10 bands, 565 irreducible k-points): 6 s on 4 vCPUs (AMD EPYC).", "Together these used 8.9 vCPU-hours."]}}